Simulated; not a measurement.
{"formula": "V4As2N", "space_group": "Pbam", "property": "orbital make-up of the electronic states", "method": {"name": "r²SCAN, with Löwdin's projections of the states", "program": "our DFT code", "known_error": "In our tests on 61 crystals, our DFT code and VASP agreed within 0.05 eV on a centre and 1 point on a share nine times in ten, but another choice of orbitals often changes a share by 10 to 60% of itself, and typically moves a centre by 0.1 eV, or by 0.3 for an early metal's d and 0.7 for a metal's p."}, "notes": ["Our DFT code projects the states on free atoms' orbitals, made orthogonal by Löwdin's method, and our own script averages over energy, so counts and shares are approximate.", "A shell's centre is the mean energy of the middle 80% of its filled states, over all its element's atoms, and its marks are the means around their 10% and 90% points. Its count includes its share of the bonds, so a formally empty shell has one too.", "What a shell has below the lowest energy that is counted, as in the 2s bands of N, O and F, is left out, so its count can be short.", "Energies are from the Fermi level, and states are counted down to −12 eV, or −17 for As 4s. A shell may have gaps between its marks, so its centre is a mean and needn't be a level. Weight in a distant band can pull a mark far out, and the centre too.", "Densities of states are of both spins, and are converged to about 5%, except beside narrow peaks and in dips. Those at the Fermi level are averaged over about 0.1 eV, so beside a steep edge they take in its tail.", "The rest of the states lies in shells that aren't named, such as most elements' outer s, or in no orbital, as between the atoms. Most metals' empty p shells aren't projected on, so their neighbours' counts and shares take in part of that weight.", "The remaining notes are on the crystal's structure and ground state.", "r²SCAN can give a metal moments that are too large, or that the real one lacks, and can choose the wrong order."], "caution": "The crystal's structure or ground state is in some doubt; see the notes after the results.", "values": {"filled_shells": {"V 3d": {"electrons_per_atom": 3.9, "centre_eV": -2.26, "lower_mark_eV": -5.8, "upper_mark_eV": -0.4}, "As 4s": {"electrons_per_atom": 1.6, "centre_eV": -12.41, "lower_mark_eV": -13.6, "upper_mark_eV": -9.0}, "As 4p": {"electrons_per_atom": 3.6, "centre_eV": -4.6, "lower_mark_eV": -6.7, "upper_mark_eV": -2.3}, "N 2p": {"electrons_per_atom": 4.1, "centre_eV": -6.17, "lower_mark_eV": -7.1, "upper_mark_eV": -4.7}}, "states_at_the_fermi_level_per_eV_per_atom": 0.63, "mean_states_per_eV_per_atom_in_ranges_from_the_fermi_level": {"−1.5 to 0 eV": 0.67, "−0.3 to 0 eV": 0.63, "0 to 0.3 eV": 0.59, "0 to 1.5 eV": 1.01}, "shares_at_the_fermi_level_percent": {"V 3d": 89, "As 4p": 4, "N 2p": 3, "As 4s": 1, "the rest": 4}, "states_at_the_fermi_level_per_eV_per_atom_of_its_element": {"V 3d": 0.99, "As 4s": 0.015, "As 4p": 0.085, "N 2p": 0.12}}, "structure": {"cell": {"a": 6.261, "b": 9.262, "c": 3.13}, "sites": [["V", "4g", 0.1846, 0.0724, 0], ["V", "4h", 0.1301, 0.8065, 0.5], ["As", "4g", 0.0669, 0.3509, 0], ["N", "2b", 0, 0, 0.5]], "relaxed_in": "r²SCAN", "starting_structure": "a calculated one from the Alexandria database"}, "ground_state": {"method": "r²SCAN", "program": "our DFT code", "energy_above_hull_meV_per_atom": 92, "magnetic_order": "ferrimagnetic", "kind_of_order_is_decided_in_this_method": false}, "notes_on_the_results": {"notes": ["Within 1.5 eV of the Fermi level the density of states, per eV and atom and averaged over about 0.1 eV, is highest (1.30) at the upper end of that range. Within 1.5 eV of the Fermi level it is lowest (0.55) at −0.45 eV.", "The remaining notes are on the crystal's structure and ground state.", "The magnetic order is undecided, since the lowest states are too close to rank with confidence."]}, "run_times": {"this_property": ["Our DFT code, r²SCAN single point with density of states (14 atoms, 264 k-points, 1,617-point k-mesh for the density of states, spin-polarised): 80 s on 16 vCPUs (Intel Xeon)."]}}